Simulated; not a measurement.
{"formula": "CoIn2", "space_group": "P-1", "property": "magnetic ordering temperature, exchange couplings and magnons", "method": {"name": "r²SCAN linear response, with a classical Monte Carlo", "program": "The DFT code and UppASD 6.0.2"}, "notes": ["These values belong to the calculated collinear order, which may well not be the real one, and another order would have others.", "The spins are turned slightly, with all the electrons free to relax, and the energy is mapped on E = −Σ J e·e over pairs of unit vectors, so a positive J favours parallel spins.", "The model leaves out anisotropy, which can hold a collinear order against a small gain.", "The Curie–Weiss temperature is much rougher than an ordering temperature, and can have the wrong sign where couplings compete.", "A coupling's neighbours are the number of such pairs that an atom of its first site has, on average.", "An element's sites are numbered as they come in the structure.", "The remaining notes are on the crystal's structure and ground state.", "r²SCAN puts the magnetic metals Cr, Fe and Co too low in energy beside many of their compounds, so one that has been made can seem unstable, most of all where that element is among its competing phases.", "r²SCAN can give a metal moments that are too large, or that the real one lacks, and can choose the wrong order."], "caution": "Some of these results are doubtful; see the notes after them.", "structure": {"cell": {"a": 5.322, "b": 9.301, "c": 9.375, "alpha": 75.49, "beta": 89.86, "gamma": 82.07}, "sites": [["Co", "2i", 0.0168, 0.0061, 0.2495], ["Co", "2i", 0.1108, 0.495, 0.3907], ["Co", "2i", 0.3887, 0.5058, 0.109], ["Co", "2i", 0.4798, 0.996, 0.2507], ["In", "2i", 0.1308, 0.4228, 0.8909], ["In", "2i", 0.1869, 0.2435, 0.6079], ["In", "2i", 0.1949, 0.2583, 0.2707], ["In", "2i", 0.2306, 0.0803, 0.9761], ["In", "2i", 0.2688, 0.92, 0.5238], ["In", "2i", 0.3026, 0.7432, 0.2298], ["In", "2i", 0.3161, 0.7565, 0.8917], ["In", "2i", 0.3697, 0.5745, 0.6104]], "relaxed_in": "r²SCAN", "starting_structure": "a measured one from the Crystallography Open Database"}, "values": {"curie_temperature_K": null, "mean_field_temperature_K": 696, "curie_weiss_temperature_K": 563, "model_keeps_the_order": false, "magnon_bandwidth_meV": null, "mean_spins_with_what_they_induce_μB": {"Co1": 1.32, "Co4": 1.32, "Co3": 1.12, "Co2": 1.17}, "chief_couplings": [{"pair": "Co3–Co3", "distance_Å": 2.38, "neighbours": 1, "spins": "parallel", "J_meV": 131.4}, {"pair": "Co2–Co2", "distance_Å": 2.38, "neighbours": 1, "spins": "parallel", "J_meV": 133.1}, {"pair": "Co2–Co2", "distance_Å": 4.65, "neighbours": 1, "spins": "parallel", "J_meV": -15.7}, {"pair": "Co1–Co4", "distance_Å": 2.45, "neighbours": 1, "spins": "parallel", "J_meV": 134.9}, {"pair": "Co1–Co4", "distance_Å": 2.87, "neighbours": 1, "spins": "parallel", "J_meV": 20.8}, {"pair": "Co1–Co4", "distance_Å": 5.4, "neighbours": 3, "spins": "parallel", "J_meV": 8.3}, {"pair": "Co3–Co2", "distance_Å": 3.01, "neighbours": 1, "spins": "opposed", "J_meV": -4.8}, {"pair": "Co3–Co2", "distance_Å": 4.64, "neighbours": 1, "spins": "opposed", "J_meV": -21.7}, {"pair": "Co1–Co2", "distance_Å": 4.56, "neighbours": 1, "spins": "opposed", "J_meV": -12.9}]}, "ground_state": {"method": "r²SCAN", "program": "dft", "energy_above_hull_meV_per_atom": 54, "magnetic_order": "ferrimagnetic", "kind_of_order_is_decided_in_this_method": false}, "notes_on_the_results": {"notes": ["In this calculation it is a metal.", "All of one atom's couplings add up to: Co1 +200, Co4 +163, Co3 +139, Co2 +159 meV. In such a sum each counts as positive where it favours this order. The model fades them out between 12 and 24 Å, and each sum is of the faded ones, though the chief couplings are given whole. In the model, parallel spins lie 12 meV per spin above this order, with the structure held.", "Cooled in UppASD, the model ends in a spiral or canted state, 0.74 meV per spin below this order. That gain is 0.9% of the cooled state's energy. In that state the Co4–Co3 pairs at 4.55 Å that are parallel in this order have a mean cosine of +0.17, and the Co3–Co2 pairs at 4.64 Å that are opposed in this order have a mean cosine of −0.76.", "In a classical Monte Carlo (UppASD) the cooled state orders at 224 K, against 696 K in mean field. Since that state isn't the collinear order that was calculated, only the mean-field figure, which is nearly the same for both, is given as a value. Pairs with the small moments of Co3 and Co2 carry 61% of the couplings. Such moments change their size as they turn, which the model leaves out, so the temperatures are rough. In a ferrimagnet the Curie–Weiss temperature describes only the susceptibility far above the transition, and says little about the transition itself.", "The response is on a k-mesh of 250 points, with a smearing of 0.1 eV.", "A metal's distant couplings converge slowly. In our test on 142 metals of up to 16 atoms, by the force theorem, a k-mesh 1.5 times as fine, with the couplings faded out by 36 Å, changed the mean-field temperature by a median 1%. It changed those stiffnesses and magnon speeds that we would give as values by a median 3%, and one in ten by over 14%, and it reversed the order's stability against small turns in 9 of the metals.", "The remaining notes are on the crystal's structure and ground state.", "The crystal's relaxation began in space group Fddd with 12 atoms in the primitive cell, and didn't keep that symmetry.", "The magnetic order is undecided, since the lowest states are too close to rank with confidence."]}, "run_times": {"this_property": ["r²SCAN single point (24 atoms, 36 k-points, spin-polarised, light settings): 90 s on 16 vCPUs (Intel Xeon).", "r²SCAN single point with exchange couplings (24 atoms, 250 k-points, spin-polarised): 9.9 min on 60 vCPUs (Intel Xeon).", "UppASD, classical Heisenberg Monte Carlo temperature scan with the model's ground state (8 spins and 4,186 couplings per cell, supercells of some thousands of spins): 10 min on 2 vCPUs (AMD EPYC).", "Together these used 11 vCPU-hours."]}}